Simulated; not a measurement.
{"formula": "SrAg2Sb2", "space_group": "I4/mmm", "property": "Mössbauer parameters", "of": {"nucleus": "121Sb"}, "method": {"name": "r²SCAN+rVV10", "program": "dft", "known_error": "In our tests its isomer shifts missed 16 measured ones by 0.5 mm/s on average, and its quadrupole couplings missed 83 measured ones of various elements, three of them Sb's, by 10% in the median."}, "notes": ["The parameters are for atoms at rest. Velocities are for the γ ray of 37.13 keV. The coupling is eQVzz, for the ground level's tabulated quadrupole moment Q of −543 mb (Stone, IAEA, INDC(NDS)-0833, 2021).", "The isomer shift is against InSb, from the density at the nucleus by a straight line that is fitted to the measured shifts of 16 sites. In our tests that line put InSb itself at +0.47 mm/s, and not at zero. How well it ranks similar crystals hasn't been tested.", "Spin–orbit coupling is left out, which can move the gradients at and beside Sb. In our tests it moved some heavy elements' by next to nothing, and Bi's in Bi₂Se₃ by over half."], "caution": "The crystal's structure or ground state is in some doubt; see the notes after the results.", "structure": {"cell": {"a": 4.592, "c": 12.363}, "sites": [["Sr", "2a", 0, 0, 0], ["Ag", "4d", 0, 0.5, 0.25], ["Sb", "4e", 0, 0, 0.3816]], "relaxed_in": "r²SCAN+rVV10", "starting_structure": "a calculated one from the Open Quantum Materials Database"}, "values": {"sites": {"Sb": {"isomer_shift_mm_per_s": -0.06, "quadrupole_coupling_mm_per_s": -12.04, "Vzz_1e21_V_per_m2": 27.5, "asymmetry": 0, "Vzz_axis": "along c (towards a neighbouring Sb)"}}}, "ground_state": {"method": "r²SCAN+rVV10", "program": "dft", "energy_above_hull_meV_per_atom": 66, "magnetic_order": "none"}, "notes_on_the_results": {"notes": ["By Löwdin's projections, Sb's valence shell holds 1.64 s and 3.85 p electrons, of which the p orbital along the axis of Vzz holds 1.06 electrons, and the two across it 1.39 each on average. These counts move charge from anions to cations, so they compare only between sites with like neighbours, and to about 0.03 electron. In our tests such counts followed large changes of a gradient, but not always those of about 10%. In a few test crystals an s electron was worth about −19 mm/s of shift, and a p electron +1.", "The remaining notes are on the crystal's structure and ground state.", "Another structure of this formula, one built by analogy with a form of SrCu₂Sb₂, in space group P4/nmm, lies 33 meV per atom below the crystal."]}, "run_times": {"this_property": ["r²SCAN+rVV10 single point with electric field gradients (5 atoms, 3,087 k-points): 12 s on 16 vCPUs (Intel Xeon).", "r²SCAN+rVV10 single point with electric field gradients (5 atoms, 1,600 k-points): 30 s on 4 vCPUs (Intel Xeon).", "r²SCAN+rVV10 single point (5 atoms, 800 k-points): 25 s on 4 vCPUs (Intel Xeon).", "Together these used 6.9 vCPU-minutes."]}}